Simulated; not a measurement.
{"formula": "Cu2Au8Al3", "space_group": "Cmmm", "property": "optical response and colour of a metal", "method": {"name": "r²SCAN", "program": "dft", "known_error": "In our tests on 21 metals, its reflectance near 633 nm missed the measured one by 4 percentage points in the median, but by 19 to 28 in copper, TiN and AuAl₂, and in an earlier test by 38 in VN."}, "notes": ["The spectrum is that of independent particles, without local fields or spin–orbit coupling. The free electrons' damping isn't calculated, but taken as 0.1 eV. The transitions between bands are smeared by 0.1 eV, and their lifetimes, which would smooth peaks and dips, are left out.", "A reflectance is a flat surface's at normal incidence, and the colour is that of its mirror reflection in daylight. They and ε are means over polarisations. The film is free-standing and has that mean ε, and the sunlight is AM1.5G. The sphere is far smaller than the wavelength, and a value for a range is a mean over photon energy.", "r²SCAN puts the filled d bands of Au too high, so any transitions from them begin too low, in a true metal by some tenths of an eV.", "The lowest plasmon is taken as the first energy at which ε₁ rises through zero with an ε₂ under 2, or under 5 if that zero is sharp."], "values": {"unscreened_plasma_energy_of_free_electrons_eV": 6.55, "least_unscreened_plasma_energy_over_polarisations_eV": 5.34, "polarisation_of_plasmon_and_onset": "along c", "lowest_plasmon_eV": null, "interband_onset_eV": null, "reflectance_percent": {"450 nm": 69, "550 nm": 76, "633 nm": 83, "650 nm": 83}, "permittivity_at_633_nm": {"ε1": -20, "ε2": 10}, "interband_ε2": {"0.5 eV": 129, "0.75 eV": 87, "1 eV": 46, "1.25 eV": 27, "1.5 eV": 19, "2 eV": 9.3, "3 eV": 5.9, "5 eV": 4.2}, "plasmonic_quality_−ε1/ε2_at_633_nm": 1.9, "colour_CIELAB": {"L*": 90, "a*": 2, "b*": 6, "C*": 7}, "sunlight_absorbed_by_an_opaque_piece_percent": 19, "daylight_through_a_10_nm_film_percent": 32, "width_of_hyperbolic_range_eV": 0.0, "absorption_of_a_small_sphere_in_water_um2_per_um3": {"400 to 700 nm": 20, "700 to 1350 nm": 1.8}, "mean_interband_ε2_from_800_to_2500_nm": 56}, "structure": {"cell": {"a": 7.878, "b": 12.757, "c": 4.429}, "sites": [["Cu", "4i", 0, 0.2298, 0], ["Au", "4j", 0, 0.1165, 0.5], ["Au", "4j", 0, 0.3416, 0.5], ["Au", "8p", 0.222, 0.3833, 0], ["Al", "2a", 0, 0, 0], ["Al", "4h", 0.2927, 0, 0.5]], "relaxed_in": "r²SCAN", "starting_structure": "a calculated one from the Alexandria database"}, "ground_state": {"method": "r²SCAN", "program": "dft", "energy_above_hull_meV_per_atom": 69, "magnetic_order": "none"}, "notes_on_the_results": {"notes": ["The free electrons' plasma energy is 6.55 eV (6.5 along a, 5.3 along b and 7.6 along c). The plasmon is given for light polarised along c, where the crystal conducts best. That polarisation's ε₁ first rises through zero at 7.70 eV, but with an ε₂ of 2.9 that is too damped to count as a plasmon. With such a loss a zero counts only if its width is under a fifth of its energy, and this one's width is more than that energy. That polarisation has no plasmon up to 22 eV.", "For light polarised along c, the ε₂ of the transitions between bands is already over 1 at 0.3 eV, the lowest energy that is looked at, so no onset is given.", "At 633 nm, depending on the polarisation, it reflects 85% along a, 81% along b and 81% along c, a contrast of 4 points.", "The absorption of a small sphere of it in water has no strong, clear peak between 0.5 and 5 eV, but rises to 97 μm² per μm³ by 5 eV. The sphere's plasmon needs ε₁ near −3.5 and a small ε₂.", "From 7.09 eV to 8 eV, the highest that is looked at, ε₁ is negative for one polarisation and positive for another, and that is the widest of several such stretches. But to count as hyperbolic it has to be larger in size than ε₂ in both, and no such range is 0.05 eV wide. Within that stretch it comes nearest at 7.60 eV, where ε is 0.18 + 3.0i along a, −0.24 + 3.2i along b and −0.07 + 2.9i along c."]}, "run_times": {"this_property": ["r²SCAN single point with independent-particle optics (13 atoms, 288 k-points, 72-point k-mesh for the optics, 170 bands, k·p interpolation between the k-points): 2.8 min on 4 vCPUs (Intel Xeon)."]}}